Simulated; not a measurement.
{"property": "migration barrier, by several methods", "host": "SnO2", "host_structure": "rutile", "defect": "interstitial Al", "charge": 3, "unpaired_electrons": 0, "definition": "The highest point of the lowest path that was found on which the guest can travel without end in at least one direction, counted from the defect's lowest form (a form is a relaxed local minimum), at a fixed charge and spin. As for diffusion in equilibrium, the path needn't pass through that form, though a guest that starts there has to get out of it first. The guest may take a host atom's site while that atom stays beside it (within 3.3 Å for the lowest form, unless the path has a lower one, and about 4.7 Å on the way, or 0.3 Å more in the larger cell). It leaves out the energy to form the defect, and any trapping at others. That path is r²SCAN's, for travel along [0 0 1]. A rough first look in r²SCAN tried the charges +3 and +1, and set aside +1, for which it had no lowest form that held its carriers. This one was taken as the only one left. It needn't be the stable one at a given Fermi level.", "in_every_method": "The structures are r²SCAN's, in fixed supercells on the host's r²SCAN lattice, and the other methods' values are at those. A method shares the doubts of those that it builds on. There is no zero-point, thermal or spin–orbit term, and the two functionals have no added dispersion term. The values are for supercells with no spin polarisation, and a state with opposite moments on two parts of the defect can be lower. A charged cell has a uniform background, and no correction, which would nearly cancel in a barrier.", "check_against_measurements": "The only measured barriers of interstitials in oxides were of H, Li and He in TiO₂, SnO₂ and In₂O₃. The methods agreed far better with each other than with those. The search can miss a lower form or path, which no later method would mend, and a measured barrier can include trapping or be along a harder direction.", "methods": [{"method": "r²SCAN", "program": "dft", "how": "Plane-wave PAW DFT, on the host's r²SCAN lattice, with the supercell fixed and all atoms free. Forms were relaxed from many starts and joined by climbing-image elastic bands, in r²SCAN at 420 eV, in 72 sites with one mean-value k-point. The search then went on from its low forms and hops in 270 sites with one mean-value k-point. In all it took 59 relaxations and 35 bands in r²SCAN. r²SCAN's barrier is from single points on the deciding structures, at 520 eV with 2×2×2 k-points. Those runs were made earlier, and aren't among the times below.", "known_error": "It missed 5 measured barriers in oxides by 0.42 eV on average (at worst 1.16 too low).", "barrier_eV": 0.25}, {"method": "HSE06", "program": "dft", "how": "r²SCAN's value, plus the change from r²SCAN to HSE06 in self-consistent single points, in 72 sites at 520 eV with one mean-value k-point.", "known_error": "It missed 5 measured barriers in oxides by 0.44 eV on average (at worst 1.17 too low).", "barrier_eV": 0.2}, {"method": "RPA+ on r²SCAN's orbitals", "program": "dft", "how": "r²SCAN's value, plus the change from r²SCAN to exact exchange with random-phase correlation and a local short-range correction, evaluated once on r²SCAN's orbitals. That is for the whole cell of 72 sites at 500 eV, without the cores' correlation, at the one k-point (½, ½, 0).", "known_error": "It missed 5 measured barriers in oxides by 0.47 eV on average (at worst 1.16 too low). Another k-point moved its change by up to 0.24 eV in a test with a small gap, and by 0.03 or less in four others.", "barrier_eV": 0.25, "each_run_with_its_scf": ["13.2 minutes on 32 vCPUs, with 20 GiB", "14.9 minutes on 32 vCPUs, with 20 GiB"]}, {"method": "RPA+ on HSE06's orbitals", "program": "dft", "how": "HSE06's value, plus the change from HSE06 to exact exchange with random-phase correlation and a local short-range correction, evaluated once on HSE06's orbitals. That is for the whole cell of 72 sites at 500 eV, without the cores' correlation, at the one k-point (½, ½, 0).", "known_error": "It missed 5 measured barriers in oxides by 0.47 eV on average (at worst 1.16 too low). Other k-points moved its change by up to 0.05 eV in five hops in Si and Ge.", "barrier_eV": 0.23, "each_run_with_its_scf": ["17.8 minutes on 32 vCPUs, with 28 GiB", "20.3 minutes on 32 vCPUs, with 28 GiB"]}, {"method": "CCSD(T) embedded in RPA+", "program": "dft", "how": "The value in RPA+ on HSE06's orbitals, plus the change when coupled cluster with singles, doubles and perturbative triples replaces it for 48 electrons on and around 1 Al and 6 O, in the same cell and at the same k-point. It keeps about 8 to 11 virtual natural orbitals for each occupied one, with an MP2 correction for more. The rest of the crystal stays in RPA+.", "known_error": "It missed 5 measured barriers in oxides by 0.46 eV on average (at worst 1.13 too low). A larger region or more virtual orbitals moved it by up to 0.03 eV in five simple closed-shell hops.", "barrier_eV": 0.23, "each_run_with_its_scf_and_rpa": ["35.5 minutes on 32 vCPUs, with 31 GiB", "41.8 minutes on 32 vCPUs, with 31 GiB"]}], "warnings_in_those_runs": {"correlation_precision": "With these settings, the correlated method runs partly below double precision."}, "structures": {"about": "r²SCAN's places in the smaller cell, in Å, of the atoms near the change, at the minimum and then at the saddle, where like atoms are paired by nearness. The saddle needn't lie beside the minimum, so the arrows needn't show a single hop, and an atom's periodic image may be nearer to the guest than the place that is shown. A star marks CCSD(T)'s region.", "unit_cell_ang": [[4.76, 0.0, 0.0], [0.0, 4.76, 0.0], [0.0, 0.0, 3.2]], "supercell_ang": [[9.52, 0.0, 0.0], [0.0, 9.52, 0.0], [4.76, 4.76, 9.601]], "atoms": ["Al* 0.00 0.00 0.00 → 0.00 0.00 0.79", "O* 0.98 1.50 0.00 → 0.87 1.36 0.08", "O* -0.98 -1.50 0.00 → -0.88 -1.36 0.08", "O* 1.25 -0.74 1.37 → 1.35 -0.87 1.51", "O* -1.25 0.74 1.37 → -1.36 0.87 1.51", "O* 1.25 -0.74 -1.37 → 1.46 -0.87 -1.52", "O* -1.25 0.74 -1.37 → -1.47 0.87 -1.52", "Sn 2.69 0.08 0.00 → 2.65 0.05 -0.07", "Sn -2.70 -0.08 0.00 → -2.65 -0.04 -0.07", "Sn 0.01 -2.50 1.64 → 0.04 -2.65 1.66", "Sn -0.02 2.50 1.64 → -0.05 2.65 1.66", "O 0.90 1.50 3.18 → 0.87 1.47 3.11", "O -0.90 -1.50 3.18 → -0.88 -1.47 3.11", "Sn 0.01 -2.50 -1.64 → 0.03 -2.39 -1.62", "Sn -0.02 2.50 -1.64 → -0.04 2.39 -1.62"]}, "run_times": ["r²SCAN single point, in the DFT code, 2 runs (73 atoms): 8 to 9 s each on 16 vCPUs (AMD EPYC).", "HSE06 single point, in the DFT code, 2 runs (73 atoms): 32 to 33 s each on 16 vCPUs (AMD EPYC).", "RPA+ single point on r²SCAN's orbitals, in the DFT code, 2 runs (73 atoms): 791 to 894 s each on 32 vCPUs (AMD EPYC).", "RPA+ single point on HSE06's orbitals, in the DFT code, 2 runs (73 atoms): 1,070 to 1,218 s each on 32 vCPUs (AMD EPYC).", "CCSD(T) within RPA+ single point on HSE06's orbitals, in the DFT code, 2 runs (73 atoms): 2,134 to 2,507 s each on 32 vCPUs (AMD EPYC)."]}